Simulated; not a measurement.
{"formula": "Ni19Ge12", "space_group": "C2", "property": "surface energy and work function", "of": {"face": "(0 0 1)", "terminations": ["3 Ni, with Ni2Ge3 at 1.26 Å, 3 Ni at 2.50 Å and NiGe3 at 3.73 Å beneath it as cut", "Ni2Ge3, with 3 Ni at 1.26 Å, Ni2Ge3 at 2.51 Å, 3 Ni at 3.76 Å and NiGe3 at 4.99 Å beneath it as cut"]}, "method": {"name": "r²SCAN on a slab", "program": "dft", "known_error": "In our r²SCAN tests, work functions were 0.2 eV too low on average and up to 0.7 (37 faces of 16 crystals), and five elements' mean surface energies within 21% of measurement; compounds' are untested."}, "notes": ["The slab has no spin, so any moment that Ni would take up at the face is left out.", "The surface stress is rough: in our test on one face of a metal, it went from 0.8 to 1.9 N/m with the mesh and the thickness.", "The cut breaks 33.9 Ni–Ge (2.40 to 2.84 Å) and 23.5 Ni–Ni (2.51 to 2.63 Å) bonds per nm², for the two new faces together.", "The slab's two sides differ, so its energy and stress are their means, and any pair of numbers is in the order of the terminations.", "The slab is bare and stoichiometric. A learned potential (PET-OMat) chose its cut and starting positions, from which r²SCAN relaxed it, with its middle held. A reconstruction may have been missed, and no other thickness was tried."], "structure": {"cell": {"a": 11.53, "b": 6.644, "c": 9.98, "beta": 90.02}, "sites": [["Ni", "2a", 0, 0, 0], ["Ni", "4c", -0.0007, 0.3291, 0.2417], ["Ni", "4c", 0.0046, 0.67, 0.626], ["Ni", "4c", 0.0126, 0.6636, 0.8773], ["Ni", "4c", 0.1591, 0.1526, 0.6257], ["Ni", "4c", 0.1602, 0.161, 0.374], ["Ni", "4c", 0.1658, 0.8267, 0.2478], ["Ni", "4c", 0.1702, 0.4976, 0.4995], ["Ni", "4c", 0.172, 0.1479, 0.8768], ["Ni", "4c", 0.1778, 0.1732, 0.1238], ["Ge", "2a", 0, 0.35, 0], ["Ge", "2b", 0, 0.3075, 0.5], ["Ge", "4c", 0.0154, 0.9795, 0.7524], ["Ge", "4c", 0.1492, 0.8449, 0.4979], ["Ge", "4c", 0.1683, 0.5241, 0.7478], ["Ge", "4c", 0.1754, 0.8233, 0.0041], ["Ge", "4c", 0.1817, 0.4791, 0.2518]], "relaxed_in": "r²SCAN", "starting_structure": "a calculated one from the Materials Project", "slab": {"atoms": 62, "thickness_A": 20.0, "surface_cell": {"a": 6.64, "b": 6.65, "gamma": 120.0}}}, "values": {"mean_surface_energy_J_per_m2": 1.77, "work_function_eV": [4.35, 4.54], "mean_tensile_surface_stress_averaged_over_directions_N_per_m": 1.2, "outer_atoms_move_out_from_slab_middle_A": [{"Ni": -0.17}, {"Ge": {"least": -0.14, "greatest": -0.01}, "Ni": -0.17}]}, "ground_state": {"method": "r²SCAN", "program": "dft", "energy_above_hull_meV_per_atom": 1, "magnetic_order": "none"}, "notes_on_the_results": {"notes": ["Another cut of this face gives 1.73 J/m², as the mean of its two sides."]}, "run_times": {"this_property": ["The learned potential PET-OMat, first guess at the structure, which DFT may not use (31 atoms): 9 s on 4 vCPUs (Intel Xeon).", "The learned potential PET-OMat, screening and relaxations of candidate slabs, 3 runs (at most 112 atoms): from 39 s (1 face) to 4.0 min (11 faces) on 16 vCPUs (AMD EPYC), summing to 5.5 min.", "r²SCAN relaxation in a fixed cell (62 atoms, 24 k-points, cell with vacuum, 6 steps): 4.2 min on 16 vCPUs (AMD EPYC).", "r²SCAN relaxation in a fixed cell (62 atoms, 24 k-points, cell with vacuum, 5 steps): 8 s on one H100 GPU.", "r²SCAN single point (62 atoms, 54 k-points, cell with vacuum): 5.7 min on 16 vCPUs (Intel Xeon).", "r²SCAN single point, 3 runs: from 8 s (62 atoms, 54 k-points, cell with vacuum) to 10 s (31 atoms, 648 k-points) on one H100 GPU, summing to 27 s.", "r²SCAN relaxation in a fixed cell, 3 runs (62 atoms, cell with vacuum): from 2.4 min (24 k-points, 4 steps) to 3.6 min (36 k-points, 5 steps) on 16 vCPUs (AMD EPYC), summing to 9.2 min.", "r²SCAN single point, 4 runs: from 1.9 min (31 atoms, 567 k-points) to 4.5 min (62 atoms, 81 k-points, cell with vacuum) on 16 vCPUs (AMD EPYC), summing to 12 min.", "Together these used 9.8 vCPU-hours and 35 s of an H100.", "These runs were for 5 cuts of its faces together."]}}